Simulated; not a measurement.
{"formula": "SbAs3Te6", "space_group": "P2_1/m", "property": "surface energy and band edges", "of": {"face": "(0 0 1)", "terminations": ["Te, with As at 0.74 Å beneath it as cut", "Te, with Te at 0.95 Å and As at 1.04 Å beneath it as cut"]}, "method": {"name": "r²SCAN+rVV10 on a slab, with HSE06 for the band edges that are marked so", "program": "dft", "known_error": "In our tests on ten faces, ionisation energies were on average 0.4 eV off in HSE06 and 0.8 in r²SCAN, and up to 1.1 and 1.7 too low (MgO), and seven faces' affinities 0.3 and 0.4 eV off on average, and up to 0.9 and 1.2; the surface energy is untested."}, "notes": ["Layers, chains or molecules can stay where the learned potential left them, with forces under the limit, so the outer atoms' moves are unsure.", "The cut breaks no bond between nearest neighbours.", "The slab's two sides differ, so its energy and stress are their means, and any pair of numbers is in the order of the terminations.", "The slab is bare and stoichiometric. A learned potential (PET-OMat) chose its cut and starting positions, from which r²SCAN+rVV10 relaxed it, with its middle held. A reconstruction may have been missed.", "The values leave out spin–orbit coupling.", "The remaining notes are on the crystal's structure and ground state.", "Without spin–orbit coupling, a narrow gap in r²SCAN+rVV10 of a compound of Sb, Te, Hg or Tl can be too wide as well as too narrow."], "caution": "The crystal's structure or ground state is in some doubt; see the notes after the results.", "structure": {"cell": {"a": 12.136, "b": 4.08, "c": 13.205, "beta": 106.78}, "sites": [["Sb", "2e", 0.1647, 0.25, 0.4679], ["As", "2e", 0.363, 0.25, 0.9466], ["As", "2e", 0.583, 0.25, 0.6301], ["As", "2e", 0.9167, 0.25, 0.1557], ["Te", "2e", -0.0016, 0.25, 0.6368], ["Te", "2e", 0.1361, 0.25, 0.9863], ["Te", "2e", 0.2552, 0.25, 0.2878], ["Te", "2e", 0.5699, 0.25, 0.8961], ["Te", "2e", 0.612, 0.25, 0.4407], ["Te", "2e", 0.7276, 0.25, 0.214]], "relaxed_in": "r²SCAN+rVV10", "starting_structure": "a calculated one from the Alexandria database", "slab": {"atoms": 40, "thickness_A": 25.3, "surface_cell": {"a": 4.08, "b": 12.14, "gamma": 90.0}}}, "values": {"mean_surface_energy_J_per_m2": 0.21, "ionisation_energy_eV": [4.83, 4.67], "electron_affinity_eV": [4.39, 4.23], "ionisation_energy_hse06_eV": [4.93, 4.77], "electron_affinity_hse06_eV": [4.27, 4.11], "mean_tensile_surface_stress_averaged_over_directions_N_per_m": 0.2, "outer_atoms_move_out_from_slab_middle_A": [{"Te": 0.0}, {"Te": 0.01}]}, "ground_state": {"method": "r²SCAN+rVV10", "program": "dft", "energy_above_hull_meV_per_atom": 31, "magnetic_order": "none"}, "notes_on_the_results": {"notes": ["The remaining notes are on the crystal's structure and ground state.", "The ground state's band edges weren't searched for again with spin–orbit coupling, so its gap with that may be too wide."]}, "run_times": {"this_property": ["The learned potential PET-OMat, first guess at the structure, which DFT may not use (20 atoms): 11 s on 4 vCPUs (Intel Xeon).", "The learned potential PET-OMat, screening and relaxations of candidate slabs, 3 runs (at most 128 atoms): from 92 s (1 face) to 5.8 min (13 faces) on 16 vCPUs, summing to 11 min.", "r²SCAN+rVV10 relaxation in a fixed cell (40 atoms, 6 k-points, cell with vacuum, 10 steps): 6.3 min on 4 vCPUs (Intel Xeon Platinum 8488C).", "r²SCAN+rVV10 single point, 4 runs: from 21 s (20 atoms, 63 k-points) to 70 s (40 atoms, 14 k-points, cell with vacuum) on 4 vCPUs, summing to 3.5 min.", "r²SCAN+rVV10 relaxation in a fixed cell, 5 runs (cell with vacuum): from 37 s (20 atoms, 12 k-points, 7 steps) to 4.2 min (100 atoms, 6 k-points, 6 steps) on 16 vCPUs (AMD EPYC), summing to 11 min.", "r²SCAN+rVV10 single point, 9 runs (cell with vacuum): from 16 s (20 atoms, 21 k-points) to 2.5 min (100 atoms, 7 k-points) on 16 vCPUs (AMD EPYC), summing to 9.7 min.", "r²SCAN+rVV10 single point (20 atoms, 8 k-points, cell with vacuum): 26 s on 4 vCPUs (AMD EPYC).", "r²SCAN+rVV10 single point with band energies, 4 runs: from 11 s (20 atoms, 36 k-points, bands at 1 k-point) to 7.7 min (100 atoms, 7 k-points, bands at 15 k-points, cell with vacuum) on 16 vCPUs (AMD EPYC), summing to 12 min.", "HSE06 single point with band energies (20 atoms, 30 k-points, bands at 8 k-points): 70 s on 32 vCPUs (AMD EPYC).", "HSE06 single point, 3 runs (cell with vacuum): from 76 s (20 atoms, 8 k-points) to 7.7 min (60 atoms, 4 k-points) on 16 vCPUs (AMD EPYC), summing to 12 min.", "Together these used 16 vCPU-hours.", "These runs were for 3 cuts of its faces together."]}}